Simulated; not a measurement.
{"formula": "ScInSnF6", "space_group": "P3m1", "property": "spin–orbit splittings at the band edges", "method": {"name": "r²SCAN with spin–orbit coupling", "program": "dft", "known_error": "In our tests on 11 semiconductors with no atom heavier than tellurium, r²SCAN's split-off energies were typically 5% under the measured ones (in Carrier and Wei, arXiv:cond-mat/0403409), while its gaps are usually too narrow, and its spin splittings have had only one test against measurement (Sakano et al., arXiv:1205.3005)."}, "notes": ["The bands, and so the gap, were made self-consistent with spin–orbit coupling, with no atom moved.", "The remaining notes are on the crystal's structure and ground state.", "The gap of a halide in r²SCAN+rVV10 is typically 25 to 35% too narrow, by our tests.", "With spin–orbit coupling a gap in r²SCAN+rVV10 is usually too narrow, so it needn't be nearer the real one than the gap without."], "structure": {"cell": {"a": 5.982, "c": 4.807}, "sites": [["Sc", "1a", 0, 0, 0], ["In", "1b", "1/3", "2/3", 0.4443], ["Sn", "1c", "2/3", "1/3", 0.9313], ["F", "3d", 0.1602, 0.8398, 0.7777], ["F", "3d", 0.8257, 0.1743, 0.2154]], "relaxed_in": "r²SCAN+rVV10", "starting_structure": "a calculated one from the Alexandria database"}, "values": {"r²SCAN_gap_without_the_coupling_eV": 3.49, "r²SCAN_gap_with_the_coupling_eV": 3.38, "valence_top_at": "H", "conduction_bottom_at": "K", "valence_spin_splitting_meV": 1, "conduction_spin_splitting_meV": 160}, "ground_state": {"method": "r²SCAN+rVV10", "program": "dft", "energy_above_hull_meV_per_atom": 104, "magnetic_order": "none"}, "notes_on_the_results": {"notes": ["Without the coupling, neither edge is a threefold level that lies clear of the other bands, so no split-off energy is given.", "Spins at the valence edge: the band's two branches lie 1.2 meV apart. The edge is a valley away from the k-points at which time reversal makes them meet, so it has no linear coefficient.", "Spins at the conduction edge: the band's two branches lie 161 meV apart, with their spins along [0 0 1]. The edge is a valley away from the k-points at which time reversal makes them meet, so it has no linear coefficient. Of such points the band comes nearest to the edge at M, 154 meV higher, near which its branches part by 2αk, with α of 0.32 eV Å along [0 1 0], 0.06 roughly along [0 0 1], and next to nothing at right angles to both.", "The remaining notes are on the crystal's structure and ground state.", "The crystal's relaxation began in space group P3 with 9 atoms in the primitive cell, and ended within 0.03 Å of the higher symmetry of space group P3m1."]}, "run_times": {"this_property": ["r²SCAN single point, 2 runs (9 atoms): 8 s (80 k-points) and 15 s (324 k-points) on 4 vCPUs (AMD EPYC).", "r²SCAN single point with band energies, 2 runs (9 atoms, 80 k-points): 10 s (bands at 29 k-points) and 17 s (bands at 76 k-points) on 4 vCPUs (AMD EPYC).", "r²SCAN+SOC single point with band energies (9 atoms, 80 k-points, with a search for the band edges over many further k-points): 21 s on 16 vCPUs (AMD EPYC).", "Together these used 8.9 vCPU-minutes."]}}